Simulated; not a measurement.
{"formula": "Zr4MnPd", "space_group": "P4/mcc", "property": "magnetic moments under pressure", "method": {"name": "r²SCAN, from cells of slightly less and more volume with the shape and atoms relaxed, at 0 K", "program": "dft", "known_error": "In our tests of r²SCAN on three strongly magnetic metals, the net moment's fall with pressure was within 12% of the measured one in two of them, but three times too small in YFe₂, and in 29 crystals whose d ln m/d ln V was 1 or more, another meta-GGA found no magnetic order in half, and typically differed by a factor of two in the rest."}, "notes": ["The remaining notes are on the crystal's structure and ground state.", "r²SCAN can give a metal moments that are too large, or that the real one lacks, and can choose the wrong order."], "values": {"log_moment_slope_with_log_volume": 1.48, "hydrostatic_bulk_modulus_GPa": 108}, "structure": {"cell": {"a": 6.703, "c": 5.367}, "sites": [["Zr", "8m", 0.1575, 0.3365, 0], ["Mn", "2a", 0, 0, 0.25], ["Pd", "2c", 0.5, 0.5, 0.25]], "relaxed_in": "r²SCAN", "starting_structure": "a calculated one from the Alexandria database"}, "ground_state": {"method": "r²SCAN", "program": "dft", "energy_above_hull_meV_per_atom": 54, "magnetic_order": "antiferromagnetic"}, "notes_on_the_results": {"notes": ["With 2% less and more volume (steps of 0.02 in ln V), and the shape and atoms relaxed, in the same magnetic order, the pressure changes by +2.23 and −2.07 GPa, which is a bulk modulus of 108 GPa. Each 1% of volume changes a by 0.35% and c by 0.31%.", "The integral of the spin density's size, which is 0.74 μB per atom, changes by −3.02% when squeezed and by +2.88% when stretched, so d ln m/d ln V is 1.48."]}, "run_times": {"this_property": ["r²SCAN relaxation in a fixed cell, 5 runs (24 atoms, 180 k-points, spin-polarised): from 65 s (2 steps) to 1.9 min (3 steps) on 16 vCPUs (AMD EPYC), summing to 7.2 min."]}}